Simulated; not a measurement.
{"formula": "La6Ge2Bi3Te", "space_group": "C2/m", "property": "Bader charges", "method": {"name": "r²SCAN+rVV10, with Bader's analysis of the density", "program": "our DFT code", "known_error": "In our tests on over 100 crystals, our DFT code's and VASP's mean charges of an element differed by 0.01 e in the median, and by about 0.3 e at most, in perchlorates, where our DFT code's match a calculation with all the electrons."}, "notes": ["Sites are numbered by element in the order of the structure's list, and are given only where an element's atoms differ by 0.05 e or more.", "A Bader charge is not an oxidation state: in a salt it's usually smaller, and in an alloy it also counts how the atoms share the space.", "Our own script averages the atoms' charges, and gives any maximum of the density on a bond between two like atoms of a non-metal or metalloid to those atoms.", "Electrons between the atoms, as in an electride, count as an atom's unless the density has a maximum there.", "The values leave out spin–orbit coupling."], "structure": {"cell": {"a": 19.984, "b": 4.561, "c": 9.188, "beta": 103.4}, "sites": [["La", "4i", 0.1688, 0, 0.5992], ["La", "4i", 0.1713, 0, 0.0739], ["La", "4i", 0.4922, 0, 0.2434], ["Ge", "4i", 0.3335, 0, 0.1677], ["Bi", "2a", 0, 0, 0], ["Bi", "4i", 0.3375, 0, 0.6663], ["Te", "2c", 0, 0, 0.5]], "relaxed_in": "r²SCAN+rVV10", "starting_structure": "a calculated one from the Alexandria database"}, "values": {"mean_charges_e": {"La": 1.54, "Ge": -1.75, "Bi": -1.47, "Te": -1.31}, "charges_of_unlike_sites_e": {"Bi1": -1.51, "Bi2": -1.45}, "mean_basin_volumes_Å3": {"La": 24.9, "Ge": 39.3, "Bi": 45.7, "Te": 42.5}}, "ground_state": {"method": "r²SCAN+rVV10", "program": "our DFT code", "energy_above_hull_meV_per_atom": 58, "magnetic_order": "none"}, "notes_on_the_results": {"notes": ["The remaining notes are on the crystal's structure and ground state.", "Spin–orbit coupling takes the ground state's density of states at the Fermi level from 0.49 to 0.38 per eV per atom."]}, "run_times": {"this_property": ["Our DFT code, r²SCAN+rVV10 single point with Bader charges (12 atoms, 240 k-points): 50 s on 16 vCPUs (Intel Xeon)."]}}